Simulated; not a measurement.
{"property": "hyperfine couplings of a paramagnetic defect, as ESR and ENDOR would see them", "host": "α-quartz SiO₂", "formula": "SiO2", "defect": "Al on a site of Si next to an interstitial Li", "symbol": "Al_Si–Li_i", "charge": 1, "spin_S": "1/2", "method": "Every coupling is calculated by DFT, and not measured, in the plane-wave PAW program VASP 6.6.1 (a patched build), with the tensors as in Szász, Hornos, Marsman and Gali (Phys. Rev. B 88, 075202). Each is under its method's name: the screened hybrid HSE06; DD-PBE0, an unscreened hybrid with a share of 1/ε∞ = 0.417 of exact exchange (with ε∞ from r²SCAN in our DFT code); the meta-GGA r²SCAN; or the GGA PBEsol. With less exact exchange a trapped carrier tends to spread further. The cell has 144 sites, on r²SCAN's lattice from our DFT code, with the Γ point alone, a cutoff of 435 eV and the PAW files Al_GW, Li_sv_GW, O and Si_GW. The starting structure and the spin came from an earlier search over sites, shapes and spins, in r²SCAN and HSE06 in our DFT code. HSE06 relaxed it at that spin, aiming at forces under 0.05 eV/Å. Each method was then made self-consistent at that one structure and spin, from HSE06's orbitals. The contact term includes VASP's perturbative term for the core's polarisation at O, which VASP finds with a GGA's potential in every method. It leaves out the frozen core's polarisation at Al and Si. The calculation is scalar-relativistic, with no spin–orbit coupling, and so has no g shift and no orbital term. It has no vibrations either. Nuclear spins, moments and abundances are from EasySpin's table, after Stone (IAEA INDC(NDS)-0658 and 0650).", "lab_check": "For nuclei other than transition-metal guests' own, the method passed its check against 73 measured couplings of 45 centres: HSE06's median error in a coupling's size was 7%, with 65 within 30%. DD-PBE0's was 7%, r²SCAN's 10% and PBEsol's 19%. HSE06's median error in 16 measured quadrupole couplings' sizes was 8%, and 58 of 71 centres had the point group of their source's model. Signs weren't checked, and many of the measured values were read from abstracts or from others' tables. Another 8 measured centres have no finished calculation.", "known_error": "In tests in HSE06 on a few centres, the largest coupling of the atom with the most spin changed by up to 7% in a cell twice as large (5 centres, in SiC, AlN, Si₃N₄ and HfO₂), by up to 3% with a higher cutoff and finer grids (9 centres), and by under 1% when relaxed further (10). In the first two of those tests, weaker couplings changed by up to 11% and 6%. All of those were at the Γ point. For five more centres in smaller cells of InGaZnO₄, In₂O₃ and ZnO, three of them at a mean-value point, the higher cutoff and finer grids changed none by over 4%. In narrower gaps the spin reaches further, and the errors are larger: for Se⁺ in Si, in PBEsol, 512 sites on a mesh changed the nearest Si's coupling by about 20%, and a weaker one by over a factor of two. Each PAW file was tested on a few small radicals or free ions, against all-electron X2C in PySCF in the same functional, with the coupling's operator by our own code. Each isotope below has VASP's error in a for the worst test with s-like spin, and for the worst with pure p or d spin, whose a comes from polarisation alone, where there was such a test. Those errors are percentages of the all-electron HSE06 value, and a positive one lies on the side away from zero. With p or d spin, much of r²SCAN's and PBEsol's difference from HSE06 in a is this error in the core's treatment, so b and the atoms' spins compare the functionals more fairly. The field gradients weren't tested in that way. Quadrupole couplings of B, Zn, Ga, Ge and In may be somewhat off. Searching 61 defects again, with three times the random moves, found a lower state at 7 of their 183 stable charges (4%).", "definitions": "Couplings are for H = S·A·I, with the state's whole spin S, and include the sign of the isotope's magnetic moment. The isotropic part a is the contact term. The axial part b is half of the dipolar principal value of largest size, so an axial tensor has a + 2b along its axis and a − b across it. At g = 2, 28.0 MHz splits a line by 1 mT. Vzz is the electric field gradient's principal value of largest size, and η is |Vxx − Vyy|/|Vzz|. In the methods other than HSE06, b and Vzz are from the principal values whose axes lie nearest to HSE06's. An atom's spin is the net spin, in electrons, of all the space that is nearer to it than to any other atom, so a vacancy's is shared among its neighbours. The parts by angular momentum are those within its PAW sphere, which misses much of a diffuse orbital and can take in some of a neighbour's. Places are in Å from the defect's middle. They and the axes are in the Cartesian frame of the primitive cell below. A small v is a vacancy.", "notes": ["DD-PBE0 gathers the spin more tightly, and has a force of 1.1 eV/Å at this structure. In a host that screens so weakly HSE06 can still spread a hole too far.", "The quadrupole coupling of Al may be somewhat too small, through its PAW file.", "The quadrupole coupling of Li may be somewhat too large. "], "structure_in_HSE06": {"in_words": "One Li lies between the sites, with 4 O at 1.93 to 2.00 Å, 1 Al at 2.58 Å and 1 Si at 2.59 Å. One Al lies on a 4-fold site of Si, with 4 O at 1.67 to 1.82 Å and 1 Li at 2.58 Å. Those two atoms are 2.58 Å apart.", "atoms_as_element_x_y_z_spin": ["Li 1.29 0.09 0.04 0.00", "Al -1.29 -0.09 -0.04 -0.01", "O -2.31 -1.21 -0.74 0.01", "O -0.14 -0.64 1.12 0.00", "O -0.19 0.78 -1.06 0.07", "O -2.27 1.25 0.70 0.77", "O 2.84 1.13 0.62 0.00", "O 2.80 -1.00 -0.68 0.00"]}, "spin_on_all_atoms_by_element": {"HSE06": {"Al": -0.01, "Li": 0.0, "O": 1.02, "Si": -0.02}, "DD-PBE0": {"Al": -0.01, "Li": 0.0, "O": 1.02, "Si": -0.01}, "r²SCAN": {"Al": -0.01, "Li": 0.0, "O": 1.03, "Si": -0.02}, "PBEsol": {"Al": -0.01, "Li": 0.0, "O": 1.02, "Si": -0.01}}, "isotopes": {"²⁷Al": {"I": "5/2", "γ/2π_MHz/T": 11.103, "Q_barn": 0.1466, "natural_abundance_percent": 100.0, "tests_on_radicals": {"with s-like spin": {"all_electron_a_in_HSE06_MHz": 640, "VASP's_error_percent": {"HSE06": -1, "r²SCAN": -5, "PBEsol": 0}}, "with pure p spin": {"all_electron_a_in_HSE06_MHz": -118, "VASP's_error_percent": {"HSE06": 4, "r²SCAN": 11, "PBEsol": -4}}, "VASP's_error_in_b_in_HSE06_percent": 0}}, "⁷Li": {"I": "3/2", "γ/2π_MHz/T": 16.548, "Q_barn": -0.04, "natural_abundance_percent": 92.41, "tests_on_radicals": {"with s-like spin": {"all_electron_a_in_HSE06_MHz": 385, "VASP's_error_percent": {"HSE06": -5, "r²SCAN": -7, "PBEsol": -4}}}}, "¹⁷O": {"I": "5/2", "γ/2π_MHz/T": -5.774, "Q_barn": -0.0256, "natural_abundance_percent": 0.038, "tests_on_radicals": {"with s-like spin": {"all_electron_a_in_HSE06_MHz": -275, "VASP's_error_percent": {"HSE06": 3, "r²SCAN": 15, "PBEsol": 6}}, "with pure p spin": {"all_electron_a_in_HSE06_MHz": -58.8, "VASP's_error_percent": {"HSE06": 5, "r²SCAN": 69, "PBEsol": 19}}, "VASP's_error_in_b_in_HSE06_percent": 2}}, "²⁹Si": {"I": "1/2", "γ/2π_MHz/T": -8.465, "natural_abundance_percent": 4.6832, "tests_on_radicals": {"with s-like spin": {"all_electron_a_in_HSE06_MHz": -416, "VASP's_error_percent": {"HSE06": 1, "r²SCAN": -5, "PBEsol": 2}}, "with pure p spin": {"all_electron_a_in_HSE06_MHz": -145, "VASP's_error_percent": {"HSE06": 3, "r²SCAN": -15, "PBEsol": 8}}, "VASP's_error_in_b_in_HSE06_percent": -1}}}, "about_the_shells": "No symmetry was imposed on the runs. The approximate point group has those of the crystal's operations that keep the nearby atoms within 0.07 Å (0.2 Å in a flexible network, if its bonds match), and the main spins and their couplings within 15%, in HSE06 or on a mesh if one was run. Spins and tensors are averaged over it, since the supercell and its k-point often have less symmetry than the defect. Where they split like nuclei by more than that, the group found is too low. A shell is the nuclei of one element that lie about as far from the defect's middle and whose principal values match within about 5% of the largest, by symmetry or by chance. Its values are their mean, and its place, neighbours and axis are those of one of them. Only the defect's own atoms, those with the most spin and the most strongly coupled are given, and none that lies nearly as close to the defect's image in the next cell. The values are for one frozen structure, whose spin can be gathered on fewer atoms than ESR finds. A real centre that hops or tunnels between like distortions shows their average, and one on another of the host's sites may differ.", "approximate_point_group": "C1", "shells": [{"nucleus": "²⁷Al", "count": 1, "role": "the defect's own", "place_Å": "-1.29 -0.09 -0.04", "from_the_nearest_atom_with_the_most_spin_Å": 1.82, "neighbours": "4 O at 1.67 to 1.82 Å and 1 Li at 2.58 Å", "spin_on_each_atom": {"HSE06": -0.007, "DD-PBE0": -0.006, "r²SCAN": -0.009, "PBEsol": -0.005}, "spin_in_its_sphere_in_HSE06": {"s": -0.003, "p": -0.006, "d": -0.001}, "isotropic_a_MHz": {"HSE06": -23.9, "DD-PBE0": -24.8, "r²SCAN": -22.1, "PBEsol": -16.6}, "axial_b_MHz": {"HSE06": 1.23, "DD-PBE0": 1.31, "r²SCAN": 0.85, "PBEsol": 0.69}, "principal_values_in_HSE06_MHz": [-25.6, -24.8, -21.5], "axis_of_b_in_HSE06": "-0.60 0.69 0.41", "quadrupole_coupling_eQVzz/h_MHz": {"HSE06": -12.4, "DD-PBE0": -13.0, "r²SCAN": -11.3, "PBEsol": -11.0}, "η_in_HSE06": 0.74}, {"nucleus": "⁷Li", "count": 1, "role": "the defect's own", "place_Å": "1.29 0.09 0.04", "from_the_nearest_atom_with_the_most_spin_Å": 3.8, "neighbours": "4 O at 1.93 to 2.00 Å, 1 Al at 2.58 Å and 1 Si at 2.59 Å", "spin_on_each_atom": {"HSE06": 0.0, "DD-PBE0": 0.0, "r²SCAN": 0.0, "PBEsol": 0.0}, "isotropic_a_MHz": {"HSE06": -0.46, "DD-PBE0": -0.31, "PBEsol": -0.48}, "axial_b_MHz": {"HSE06": 0.52, "DD-PBE0": 0.53, "r²SCAN": 0.5, "PBEsol": 0.43}, "principal_values_in_HSE06_MHz": [-1.2, -0.76, 0.59], "axis_of_b_in_HSE06": "0.93 -0.35 0.12", "quadrupole_coupling_eQVzz/h_MHz": {"HSE06": 0.09, "DD-PBE0": 0.09, "r²SCAN": 0.1, "PBEsol": 0.09}}, {"nucleus": "¹⁷O", "count": 1, "role": "the one with the most spin in HSE06", "place_Å": "-2.27 1.25 0.70", "neighbours": "1 Si at 1.69 Å and 1 Al at 1.82 Å", "spin_on_each_atom": {"HSE06": 0.771, "DD-PBE0": 0.886, "r²SCAN": 0.596, "PBEsol": 0.457}, "spin_in_its_sphere_in_HSE06": {"s": 0.011, "p": 0.62}, "isotropic_a_MHz": {"HSE06": -47.3, "DD-PBE0": -63.9, "r²SCAN": -70.5, "PBEsol": -16.7}, "core's_part_of_a_in_HSE06_MHz": 98.8, "axial_b_MHz": {"HSE06": -119, "DD-PBE0": -134, "r²SCAN": -92.5, "PBEsol": -68.3}, "principal_values_in_HSE06_MHz": [-284, 71.4, 71.0], "axis_of_b_in_HSE06": "-0.50 -0.57 0.65", "quadrupole_coupling_eQVzz/h_MHz": {"HSE06": -12.7, "DD-PBE0": -14.9, "r²SCAN": -9.07, "PBEsol": -5.85}, "η_in_HSE06": 0.62}, {"nucleus": "¹⁷O", "count": 1, "place_Å": "-3.15 1.87 2.97", "from_the_nearest_atom_with_the_most_spin_Å": 2.52, "neighbours": "2 Si at 1.60 to 1.64 Å", "spin_on_each_atom": {"HSE06": 0.091, "DD-PBE0": 0.054, "r²SCAN": 0.106, "PBEsol": 0.102}, "spin_in_its_sphere_in_HSE06": {"s": 0.002, "p": 0.083}, "isotropic_a_MHz": {"HSE06": -14.1, "DD-PBE0": -15.4, "r²SCAN": -17.1, "PBEsol": -7.63}, "core's_part_of_a_in_HSE06_MHz": 13.7, "axial_b_MHz": {"HSE06": -16.6, "DD-PBE0": -10.7, "r²SCAN": -18.7, "PBEsol": -16.9}, "principal_values_in_HSE06_MHz": [-47.3, 2.7, 2.48], "axis_of_b_in_HSE06": "0.05 0.69 0.73", "quadrupole_coupling_eQVzz/h_MHz": {"HSE06": -4.75, "DD-PBE0": -5.2, "r²SCAN": -4.27, "PBEsol": -4.25}, "η_in_HSE06": 0.44}, {"nucleus": "²⁹Si", "count": 1, "place_Å": "-2.17 2.47 1.86", "from_the_nearest_atom_with_the_most_spin_Å": 1.69, "neighbours": "4 O at 1.59 to 1.69 Å", "spin_on_each_atom": {"HSE06": -0.015, "DD-PBE0": -0.012, "r²SCAN": -0.015, "PBEsol": -0.009}, "spin_in_its_sphere_in_HSE06": {"s": -0.004, "p": -0.01, "d": -0.005}, "isotropic_a_MHz": {"HSE06": 29.2, "DD-PBE0": 30.3, "r²SCAN": 27.7, "PBEsol": 21.2}, "axial_b_MHz": {"HSE06": 0.61, "DD-PBE0": 0.65, "r²SCAN": 0.4, "PBEsol": 0.17}, "principal_values_in_HSE06_MHz": [30.4, 29.1, 28.1]}, {"nucleus": "¹⁷O", "count": 1, "place_Å": "-0.19 0.78 -1.06", "from_the_nearest_atom_with_the_most_spin_Å": 2.76, "neighbours": "1 Si at 1.61 Å, 1 Al at 1.73 Å and 1 Li at 1.96 Å", "spin_on_each_atom": {"HSE06": 0.07, "DD-PBE0": 0.037, "r²SCAN": 0.097, "PBEsol": 0.095}, "spin_in_its_sphere_in_HSE06": {"s": 0.001, "p": 0.062}, "isotropic_a_MHz": {"HSE06": -4.6, "DD-PBE0": -5.27, "r²SCAN": -9.68, "PBEsol": -2.23}, "core's_part_of_a_in_HSE06_MHz": 10.3, "axial_b_MHz": {"HSE06": -12.4, "DD-PBE0": -7.33, "r²SCAN": -16.4, "PBEsol": -15.2}, "principal_values_in_HSE06_MHz": [-29.5, 7.91, 7.78], "axis_of_b_in_HSE06": "0.61 -0.56 -0.56", "quadrupole_coupling_eQVzz/h_MHz": {"HSE06": -3.36, "DD-PBE0": -3.71, "r²SCAN": -2.88, "PBEsol": -2.99}, "η_in_HSE06": 0.74}, {"nucleus": "¹⁷O", "count": 1, "place_Å": "-2.64 3.77 1.09", "from_the_nearest_atom_with_the_most_spin_Å": 2.58, "neighbours": "2 Si at 1.59 to 1.64 Å", "spin_on_each_atom": {"HSE06": 0.043, "DD-PBE0": 0.026, "r²SCAN": 0.054, "PBEsol": 0.054}, "spin_in_its_sphere_in_HSE06": {"s": 0.001, "p": 0.039}, "isotropic_a_MHz": {"HSE06": -1.85, "DD-PBE0": -2.35, "r²SCAN": -4.55, "PBEsol": -0.75}, "core's_part_of_a_in_HSE06_MHz": 6.57, "axial_b_MHz": {"HSE06": -8.13, "DD-PBE0": -5.57, "r²SCAN": -9.72, "PBEsol": -9.04}, "principal_values_in_HSE06_MHz": [-18.1, 6.41, 6.14], "axis_of_b_in_HSE06": "-0.41 0.65 0.64", "quadrupole_coupling_eQVzz/h_MHz": {"HSE06": -5.16, "DD-PBE0": -5.39, "r²SCAN": -4.85, "PBEsol": -4.88}, "η_in_HSE06": 0.28}, {"nucleus": "²⁹Si", "count": 1, "place_Å": "-4.64 2.06 3.62", "from_the_nearest_atom_with_the_most_spin_Å": 3.85, "neighbours": "4 O at 1.60 to 1.64 Å", "spin_on_each_atom": {"HSE06": -0.001, "DD-PBE0": 0.0, "r²SCAN": -0.002, "PBEsol": -0.001}, "spin_in_its_sphere_in_HSE06": {"s": -0.001, "p": -0.001, "d": 0.001}, "isotropic_a_MHz": {"HSE06": 4.89, "DD-PBE0": 2.42, "r²SCAN": 6.92, "PBEsol": 5.59}, "axial_b_MHz": {"HSE06": -0.49, "DD-PBE0": -0.42, "r²SCAN": -0.43, "PBEsol": -0.4}, "principal_values_in_HSE06_MHz": [5.46, 5.31, 3.91], "axis_of_b_in_HSE06": "0.85 -0.07 -0.52"}], "agreement_between_methods": {"about": "Each is against HSE06. The overlap is 1 − Σ|s − s′|/Σ(|s| + |s′|) over all atoms, and is 1 where their spins are the same. The counts and the mean are over the shells above that have a principal value of 5 MHz or more in HSE06, and the mean is of the changes' sizes, in the principal value whose axis lies nearest to that of HSE06's largest.", "DD-PBE0": {"overlap_of_the_atoms'_spins": 0.89, "shells_with_the_same_sign_of_a": "7 of 7", "same_strongest_shell": true, "mean_change_in_the_largest_principal_value_percent": 22}, "r²SCAN": {"overlap_of_the_atoms'_spins": 0.83, "shells_with_the_same_sign_of_a": "7 of 7", "same_strongest_shell": true, "mean_change_in_the_largest_principal_value_percent": 22}, "PBEsol": {"overlap_of_the_atoms'_spins": 0.7, "shells_with_the_same_sign_of_a": "7 of 7", "same_strongest_shell": true, "mean_change_in_the_largest_principal_value_percent": 20}}, "host_crystal": {"space_group": "P3_221", "primitive_cell_Å": ["4.9192 0.0000 0.0000", "-2.4596 4.2602 0.0000", "0.0000 0.0000 5.4160"], "supercell_matrix": [[-2, 1, 0], [-2, -3, 0], [2, 1, 2]], "nearest_image_Å": 13}, "run_times": ["a rough start in PBEsol or PBEsol+U, an HSE06 relaxation, and the couplings in HSE06 and then in the three other methods, in VASP (145 atoms): 5,070 s on 16 vCPUs (AMD EPYC)."]}